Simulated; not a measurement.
{"formula": "BaSr3Te4", "space_group": "Pm-3m", "property": "band gap", "method": {"name": "HSE06, without phonons or spin–orbit coupling, but for the values that name the coupling", "program": "dft", "known_error": "In our tests on 150 semiconductors to which it gave 1 to 4 eV, HSE06 missed the measured gap by 0.3 eV on average, and was up to about 1 eV too narrow in ionic ones."}, "notes": ["The change that spin–orbit coupling makes to the gap is from HSE06 made self-consistent with it.", "In our tests on 16 gaps under 4 eV, HSE06 with the coupling was 0.2 eV narrower than measured on average, and it can be 1 eV narrower in an ionic crystal."], "values": {"band_gap_eV": 2.39, "gap_type": "direct", "valence_top_at": "Γ", "conduction_bottom_at": "Γ", "least_direct_gap_eV": 2.39, "band_gap_with_spin_orbit_eV": 2.09, "least_direct_gap_with_spin_orbit_eV": 2.09}, "structure": {"cell": {"a": 6.766}, "sites": [["Ba", "1a", 0, 0, 0], ["Sr", "3c", 0, 0.5, 0.5], ["Te", "1b", 0.5, 0.5, 0.5], ["Te", "3d", 0.5, 0, 0]], "relaxed_in": "r²SCAN+rVV10", "starting_structure": "a calculated one from the Alexandria database"}, "ground_state": {"method": "r²SCAN+rVV10", "program": "dft", "energy_above_hull_meV_per_atom": 20, "band_gap_eV": 2.02, "band_gap_with_spin_orbit_eV": 1.75, "magnetic_order": "none"}, "run_times": {"this_property": ["HSE06 single point, 2 runs (8 atoms): 7 s (3×3×3 k-mesh) and 9 s (32 k-points) on 16 vCPUs (AMD EPYC).", "HSE06+SOC single point (8 atoms, 3×3×3 k-mesh): 56 s on 16 vCPUs (AMD EPYC).", "Together these used 19 vCPU-minutes."]}}